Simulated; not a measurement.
{"formula": "Cs3CaGe2Cl9", "space_group": "P-3m1", "property": "effective masses", "method": {"name": "r²SCAN+rVV10 without spin–orbit coupling or phonons, as the bare bands' conductivity masses, averaged over each edge's carriers at 300 K", "program": "The DFT code and BoltzTraP2 26.3.1", "known_error": "In our tests against HSE06 with spin–orbit coupling, r²SCAN's mean masses were 8% off for the electrons of 12 semiconductors and 13% off for the holes of nine, which were mostly too light."}, "notes": ["A carrier's mass is the harmonic mean over directions.", "The distance to the next band is the least at one k-point, among the states within 0.1 eV of the edge.", "The remaining notes are on the crystal's structure and ground state.", "The gap of a halide in r²SCAN+rVV10 is typically 25 to 35% too narrow, by our tests."], "structure": {"cell": {"a": 7.484, "c": 9.166}, "sites": [["Cs", "1a", 0, 0, 0], ["Cs", "2d", "1/3", "2/3", 0.3319], ["Ca", "1b", 0, 0, 0.5], ["Ge", "2d", "1/3", "2/3", 0.8378], ["Cl", "3e", 0.5, 0, 0], ["Cl", "6i", 0.1689, 0.8311, 0.6695]], "relaxed_in": "r²SCAN+rVV10", "starting_structure": "a calculated one from the Alexandria database"}, "values": {"electron_mass_mₑ": 0.7, "electron_masses_by_direction_mₑ": {"in the ab plane": 0.59, "along c": 1.1}, "electron_density_of_states_mass_mₑ": 0.64, "effective_density_of_conduction_states_at_300_K_per_cm3": 1.3e+19, "conduction_bottom_at": "Γ", "distance_to_the_next_conduction_band_eV": 0.1, "hole_mass_mₑ": 0.62, "hole_masses_by_direction_mₑ": {"in the ab plane": 0.64, "along c": 0.58}, "hole_density_of_states_mass_mₑ": 0.58, "effective_density_of_valence_states_at_300_K_per_cm3": 1.1e+19, "valence_top_at": "Γ", "distance_to_the_next_valence_band_eV": 1.89}, "ground_state": {"method": "r²SCAN+rVV10", "program": "dft", "energy_above_hull_meV_per_atom": 28, "magnetic_order": "none"}, "run_times": {"this_property": ["r²SCAN+rVV10 single point with band energies, 5 runs (15 atoms, 18 k-points): from 5 s (bands at 24 k-points) to 34 s (bands at 320 k-points) on 16 vCPUs, summing to 1.7 min.", "BoltzTraP2, band interpolation and Boltzmann transport (15 atoms, 4 bands, 356 irreducible k-points): 3 s on 4 vCPUs (AMD EPYC).", "Together these used 28 vCPU-minutes."]}}